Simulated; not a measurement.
{"film": "amorphous In–Ga oxide (In:Ga = 2:1)", "defect": "one H in an oxygen vacancy", "series": "Single H atoms in oxygen vacancies in amorphous In–Ga oxide (In:Ga = 2:1), from site to site", "method": "Plane-wave PAW DFT in our DFT code, at the one k-point (¼, ¼, ¼) and at the film's own fixed lattice. r²SCAN found the structures, with the middle of a smooth cutoff at 330 eV in the searches and then at 540 eV. HSE06, DD-PBE0 and HISS are single points at those structures, at 510 eV. DD-PBE0 has 1/ε∞ = 0.259 of exact exchange, by the film's calculated ε∞, and HISS is a double range-separated hybrid. An even number of electrons was relaxed without spin, and then tested for a lower magnetic state in r²SCAN, but in the hybrids only at saddles with a narrow gap. \"HSE06, relaxed\" is no single point, but has each structure converged again in HSE06. At each charge DFT relaxed starting structures about the site, and for a full shell that stayed there a learned potential proposed more. The lowest form at the site was taken, which needn't be the lowest in the cell. Where hops were searched, it then settled, step by step, into any lower minimum that it reaches with its electrons kept, either over less than 0.2 eV or, if that minimum is no hop away, by a way no higher than its lowest hop. Values are for the settled form unless they say otherwise. Only forms with the H on metal were searched, and a hydroxyl beside trapped electrons may lie lower. Further electrons count as the defect's if a metal within 4.2 Å of the H has a good share of them, so their trap may be a new bond beside it. Some starts at −1 moved metals or an O by 1 to 3 Å to make room for one, and how fast such a form arises is unknown. The learned potential followed up only the first round of those starts, and only where that gave a new or lower form. A formation energy has the Fermi level at the conduction edge, counts O from ½O₂ and H from ½H₂ at rest, and has Kumagai and Oba's correction for a charge's images. A level (q/q′) is the Fermi level at which those charges tie. Levels are counted from the same method's conduction edge in the perfect cell, with its atoms at rest, so a negative one is in the gap and a positive one in the band. That edge is at Γ, from a 2×2×2 mesh. Electrons that spread over more than a quarter of the atoms are the band's, and give no value. Atoms' shares and charges, lengths and harmonic wavenumbers are r²SCAN's. A free energy adds the ideal gas and three modes for each atom that comes or goes, and no other change in the film's vibrations or edges. To see whether the glass itself had relaxed, each full shell's form was undone, with any missing O put back in the best of up to 25 holes. A form one hop away wasn't, and may include such a gain. It's the end of one of the lowest few hops, and others may end lower. In, Ga and Zn count as bonded to O within 2.65, 2.35 and 2.5 Å, and to H within 2.45, 2.2 and 2.25. A bond to O is broken or made if it passes that by 0.15 Å on both sides. Coordinates are in Å from the O, the vacant site, the H or the middle of two H.", "film's_making": "The film is modelled by 8 cubic, periodic and stoichiometric cells of 180 atoms, with no surface and no hydrogen of their own. A learned potential cooled each from a melt, at 10 K/ps from 1,900 to 700 K, at no pressure. r²SCAN relaxed the cells to zero pressure, though a cube keeps a shear stress of about 1 GPa, and aged them: it put a vacancy (neutral, and +2) or a proton at each O, or a hydride beside each metal atom, relaxed, undid that and relaxed again, and kept any form that was over 0.04 eV lower with no O–O or metal–metal bond. A wider search can still find lower ones. A sputtered or ALD film isn't made so, and its structure may differ.", "known_errors": "At 34 sites r²SCAN's search was repeated with twice the effort and another seed. Of their 60 forms, 49 kept their energy within 0.05 eV. Seven came out lower, by up to 0.4 eV (about 30% of r²SCAN's gap), and four higher, by up to 0.75. Forms in five compositions were relaxed again in cells eight times as large, in r²SCAN at the lower cutoff and with no new search. Some bare vacancies then gave their electrons to the band, and fell by 0.4 to 1.5 eV (30% of r²SCAN's gap or more), so the small cell can hold forms that a film wouldn't. They were all three neutral ones whose filled level lay within 0.3 eV of the conduction edge, three of 13 from there to 0.7, and seven of nine at +1 within 0.6, but none of 13 deeper forms. With electrons kept at the defect, 39 levels moved by 0.05 eV (root mean square; 4% of that gap), and 81 formation energies by 0.06, but 20 others, in which more than five atoms move over 0.5 Å, by 0.18 (15%). At the same structures, 16 r²SCAN levels differed in VASP by 0.04 eV, and 40 formation energies by 0.07 (root mean squares; 3 and 5% of the gap). From each method's conduction edge, 29 levels lay on average 0.57 eV higher in r²SCAN than in the RPA with G₀W₀'s edge, and 0.40 higher in HSE06 (19 and 14% of G₀W₀'s gap). DD-PBE0's and HISS's differed from the RPA's by 2 and 5% of it (root mean squares), though their gaps are 17% wider. Those tests were made before starts that rearrange the film were added at −1. With about twice the starts, that form's energy then stayed within 0.05 eV at 11 of 16 sites, fell at two, by up to 0.7 eV (about half of r²SCAN's gap), and rose at three, by up to 0.5. In cells eight times as large, 20 forms with two electrons trapped beside one H were relaxed again too. Five of the nine whose filled level lay over r²SCAN's conduction edge or within 0.3 eV of it gave them to the band, but none of 11 deeper ones. With their electrons kept, their levels moved by 0.05 eV (root mean square; 3% of r²SCAN's gap). ", "lab_check": "We found no measured thermodynamic level or formation energy of this defect in an amorphous film, so those and their trends with composition are unchecked. In crystalline ZnO, r²SCAN makes H on an O site a shallow donor, as is observed. Five of hydrogen's harmonic wavenumbers in crystalline ZnO and In₂O₃ were 5.3% from measured ones in r²SCAN (root mean square, with the stretches' anharmonicity taken out), which just misses our bar of 5%. This defect's two were 8% low and 5% high. HSE06's gap of amorphous InGaZnO₄ is 21% under measured ones, and DD-PBE0's and HISS's are 8 to 9% over.", "cell": {"atoms": "In48 Ga24 O108", "side_Å": 13.21, "film's_density_g/cm³": 6.44}, "site": "cell 7, site 147 (In2Ga), an O that was chosen at random, apart from its cell's others", "that_O_in_the_perfect_film": {"its_metals_(and_how_many_O_each_has)": "Ga at 1.83 Å (4 O), In at 2.08 Å (6 O), In at 2.20 Å (6 O)", "Bader_charge_e": -1.3, "electron's_potential_energy_over_the_mean_at_O_eV": 0.18, "atoms_within_3.5_Å_xyz": "O 0.00 0.00 0.00; Ga -0.92 1.36 0.81; In 0.09 0.36 -2.05; In 1.33 -1.20 1.27; O -1.48 0.09 2.18; O -0.59 -2.50 1.15; O -0.56 2.34 -1.51; O 1.67 -2.28 -0.53; O 2.28 1.07 -1.44; O 0.39 2.66 1.11; O -0.68 -1.55 -2.43; O 1.96 0.57 2.27; In -0.36 -2.92 -0.89; Ga -2.14 -1.57 1.58; In 2.46 1.92 0.72; O -3.28 -0.84 0.27; O -2.56 2.17 0.72"}, "cell's_gap_eV": {"r²SCAN": 1.38, "HSE06": 2.38, "DD-PBE0": 3.15, "HISS": 3.3, "HSE06, relaxed": 2.45}, "calculated_static_permittivity_in_the_correction": 14.8, "charges": [{"charge": "+1", "starting_structures": "28", "hydrogen_is": "H on metal", "hydrogen": [{"nearest_O_Å": 2.495, "its_metals": "Ga at 1.66 Å (3 O), In at 2.03 Å (5 O)", "Bader_charge_e": -0.48}], "from_the_chosen_site_Å": 0.34, "film's_change": {"furthest_move": "In by 0.29 Å", "bonds_made": "1 In–O"}, "atoms_within_3.5_Å_xyz": "H 0.00 0.00 0.00; Ga -0.69 1.25 0.84; In 0.35 0.28 -1.98; O -1.16 -0.04 2.21; O -0.36 2.18 -1.35; In 1.77 -1.46 1.48; O -0.21 -2.46 1.16; O -0.41 -1.63 -2.26; O 0.65 2.48 1.18; O 2.46 0.86 -1.28; Ga -1.86 -1.70 1.63; O 2.00 -2.30 -0.44; O -2.97 -0.93 0.32; In -0.02 -3.06 -0.81; O 2.15 0.39 2.31; O -2.32 2.06 0.86; In 2.75 1.78 0.84", "H's_wavenumbers_cm⁻¹": [1528, 1099, 610], "formation_energy_eV": {"r²SCAN": 3.0, "HSE06": 2.95, "DD-PBE0": 3.3, "HISS": 3.57, "HSE06, relaxed": 2.95}, "of_which_the_images'_correction_in_r²SCAN_eV": 0.09, "a_lower_form_one_hop_away": {"hop": "from H on metal to a hydroxyl", "barrier_in_r²SCAN_eV": 0.36, "formation_energy_eV": {"r²SCAN": 2.14, "HSE06": 1.74, "DD-PBE0": 2.08, "HISS": 2.15, "HSE06, relaxed": 1.78}}, "to_add_for_a_free_energy_eV": {"note": "Those two gases can't be in equilibrium together. In H₂, water sets a far lower potential for O, which wasn't calculated."}}, {"charge": "0", "starting_structures": "11, of which 11 gave electrons to the conduction band", "no_form": "r²SCAN found none here, and the hybrids weren't tried."}, {"charge": "−1", "starting_structures": "109, of which 73 gave electrons to the conduction band, 7 trapped their charge elsewhere in the film and 1 went to another place or bonding", "hydrogen_is": "H on metal", "hydrogen": [{"nearest_O_Å": 2.509, "its_metals": "Ga at 1.58 Å (4 O)", "Bader_charge_e": -0.44}], "trapped_electrons": {"of_the_highest_filled_level": "In with 4 O has 18% (and gains 0.60 e), In with 5 O has 17% (and gains 0.51 e)", "closest_of_those_metals": "In–In at 2.78 Å, against 3.16 in the perfect film"}, "from_the_chosen_site_Å": 0.31, "film's_change": {"furthest_move": "O by 1.43 Å", "move_over_0.5_Å": "5 O, 2 In and 2 Ga", "bonds_broken": "7 In–O and 1 Ga–O", "bonds_made": "6 In–O and 2 Ga–O"}, "atoms_within_3.5_Å_xyz": "H 0.00 0.00 0.00; Ga -0.64 1.32 0.58; In 0.59 0.40 -2.37; O -1.22 0.05 2.19; In 1.87 -1.34 1.24; O -0.43 2.21 -1.35; O -0.27 -1.52 -2.16; O 2.69 -0.03 -0.34; O -0.27 -2.44 1.19; O 0.74 2.53 1.09; Ga -1.86 -1.60 1.63; O -2.98 -0.94 0.25; In -0.11 -3.10 -0.80; O -2.27 2.13 0.80; O 2.19 0.40 2.50; O 1.92 -2.77 -0.32; In 2.82 1.70 0.94", "H's_wavenumbers_cm⁻¹": [1814, 878, 596], "trapped_electrons'_Kohn–Sham_level_eV": {"r²SCAN": -0.24, "HSE06": -0.81, "DD-PBE0": -1.53, "HISS": -1.39, "HSE06, relaxed": -0.88}, "formation_energy_eV": {"r²SCAN": 4.73, "HSE06": 4.41, "DD-PBE0": 4.11, "HISS": 4.49, "HSE06, relaxed": 4.37}, "of_which_the_images'_correction_in_r²SCAN_eV": 0.11, "to_add_for_a_free_energy_eV": {"note": "Those two gases can't be in equilibrium together. In H₂, water sets a far lower potential for O, which wasn't calculated."}}], "level_(+1/−1)_from_the_conduction_edge_eV": {"r²SCAN": 0.86, "HSE06": 0.73, "DD-PBE0": 0.4, "HISS": 0.46, "HSE06, relaxed": 0.71}, "that_level_with_the_lower_forms_one_hop_away_eV": {"r²SCAN": 1.3, "HSE06": 1.34, "DD-PBE0": 1.01, "HISS": 1.17, "HSE06, relaxed": 1.3}, "stable_charge_at_the_conduction_edge,_before_any_hop": {"r²SCAN": "+1", "HSE06": "+1", "DD-PBE0": "+1", "HISS": "+1", "HSE06, relaxed": "+1"}, "those_methods_agree_on_it": true, "formation_energy_of_this_site's_vacancy_with_no_H,_before_any_settling_elsewhere,_by_charge_eV": {"+2": {"r²SCAN": 2.23, "HSE06": 2.18, "DD-PBE0": 2.87, "HISS": 3.04}, "0": {"r²SCAN": 3.75, "HSE06": 3.47, "DD-PBE0": 3.5, "HISS": 3.88, "HSE06, relaxed": 3.43}}, "energy_of_filling_it_from_H₂,_for_each_H,_with_electrons_at_the_conduction_edge_eV": {"from charge 0 to +1": {"r²SCAN": -0.75, "HSE06": -0.53, "DD-PBE0": -0.2, "HISS": -0.31, "HSE06, relaxed": -0.47}, "from charge +2 to +1": {"r²SCAN": 0.78, "HSE06": 0.77, "DD-PBE0": 0.43, "HISS": 0.53}}, "notes": ["At charge −1, in r²SCAN, the highest filled level lies over the conduction edge or within 0.3 eV of it, so in a larger cell the band may take its electrons."], "note_on_the_runs": "A run of rough relaxations has up to four, with the time of all and the steps of the longest.", "run_times": ["rough r²SCAN relaxations of a search, in our DFT code, 14 runs (180 atoms): 79 to 612 s each on 8 vCPUs (AMD EPYC).", "relaxations with a learned potential, and not DFT (180 atoms): 8 s on one shared H100.", "rough r²SCAN relaxations of a search, in our DFT code, 52 runs (180 atoms): 134 to 2,516 s each on 4 vCPUs (AMD EPYC, AMD EPYC 9755, Intel Xeon).", "r²SCAN relaxation and single point, in our DFT code, 3 runs (180 atoms): 185 to 965 s each on 8 vCPUs (AMD EPYC, AMD EPYC 9755, Intel Xeon).", "single points in HSE06, DD-PBE0, HISS, with the search for lower states, in our DFT code, 2 runs (180 atoms): 63 to 64 s each on one H100.", "HSE06 relaxation and single point, in our DFT code, 2 runs (180 atoms): 29 to 35 s each on one H100.", "single points in HSE06, DD-PBE0, HISS, with the search for lower states, in our DFT code (180 atoms): 902 s on 16 vCPUs (AMD EPYC).", "HSE06 relaxation and single point, in our DFT code (180 atoms): 455 s on 16 vCPUs (AMD EPYC).", "r²SCAN force constants by finite differences, in our DFT code, 3 runs (180 atoms): 208 to 399 s each on 8 vCPUs (AMD EPYC, AMD EPYC 9755).", "the molecule O₂ in each method, in our DFT code (2 atoms): 82 s on one H200.", "the molecule H₂ in each method, in our DFT code (2 atoms): 61 s on one H200.", "rough r²SCAN relaxations of a search, in our DFT code (180 atoms): 7 s on one H200.", "r²SCAN relaxation and single point, in our DFT code (180 atoms): 15 s on one H200.", "single points in HSE06, DD-PBE0, HISS, with the search for lower states, in our DFT code (180 atoms): 40 s on one H200.", "HSE06 relaxation and single point, in our DFT code (180 atoms): 25 s on one H200.", "single points in r²SCAN, HSE06, DD-PBE0, HISS, with the search for lower states, in our DFT code (180 atoms): 129 s on one H200.", "single points in HSE06, with the search for lower states, in our DFT code (180 atoms): 40 s on one H200."]}